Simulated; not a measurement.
{"formula": "Zr2PdZn", "space_group": "P4/mmm", "property": "relaxed structure and formation energy", "method": {"name": "r²SCAN", "program": "dft", "known_error": "On alloys and other crystals with few anions or none in our tests, it missed measured formation enthalpies by 0.05 eV per atom and volumes by 1.5% on average. Its competing phases and elements may have used any of our builds. Put on one zero, their energies agreed within 0.13 meV per atom in nine of ten, but about one magnetic run in fifty ended in another state."}, "notes": ["The hull is built from a list of measured and predicted phases of these elements, in the same method. Most of those were relaxed by a learned potential and then loosely by DFT, which in a few left the potential's cell as it was.", "In our tests the cohesive energies of 22 transition metals missed by 0.4 eV per atom on average, and a compound carries its elements' errors in proportion.", "The states at the Fermi level are averaged over about 0.1 eV.", "The formation energy is relative to ω-Zr (lower in r²SCAN than its usual form), fcc Pd (ferromagnetic in r²SCAN, unlike the real metal; the moments lower that metal by about 10 meV per Pd atom) and hcp Zn.", "Our list of phases has no other structure of this formula, so none was compared."], "structure": {"cell": {"a": 3.391, "c": 6.413}, "sites": [["Zr", "2g", 0, 0, 0.2518], ["Pd", "1c", 0.5, 0.5, 0], ["Zn", "1d", 0.5, 0.5, 0.5]], "relaxed_in": "r²SCAN", "before_relaxation": {"source": "a calculated one from the Alexandria database", "space_group": "P4/mmm", "cell": {"a": 3.405, "c": 6.475}, "sites": [["Zr", "2g", 0, 0, 0.252], ["Pd", "1c", 0.5, 0.5, 0], ["Zn", "1d", 0.5, 0.5, 0.5]]}}, "values": {"formation_energy_eV_per_atom": -0.442, "energy_above_hull_meV_per_atom": 59, "cohesive_energy_eV_per_atom": 4.68, "band_gap_eV": 0.0, "states_at_fermi_level_per_eV_per_atom": 0.78, "unenhanced_sommerfeld_coefficient_mJ_per_K2_per_mol_of_atoms": 1.85, "density_g_per_cm3": 7.98, "volume_Å3_per_atom": 18.44, "magnetic_order": "none", "dimensions_of_bonding": 3, "is_polar": false, "nearest_neighbours_Å": {"Zr–Zn": 2.88, "Zr–Pd": 2.89}, "neighbours": {"Zr": "4 Zn at 2.88 Å, 4 Pd at 2.89 Å and 6 Zr (1 at 3.18, 1 at 3.23 and 4 at 3.39 Å)", "Pd": "8 Zr at 2.89 Å, 2 Zn at 3.21 Å and 4 Pd at 3.39 Å", "Zn": "8 Zr at 2.88 Å and 2 Pd at 3.21 Å"}, "shortest_distances_of_other_pairs_Å": {"Zn–Zn": 3.39}, "lowest_mixture_of_other_formulas": [{"formula": "ZrPd", "space_group": "Cmcm", "share_of_atoms": 0.5, "formation_energy_eV_per_atom": -0.68, "structure_is_from": "the Materials Project"}, {"formula": "ZrZn", "space_group": "Pm-3m", "share_of_atoms": 0.5, "formation_energy_eV_per_atom": -0.322, "structure_is_from": "the Materials Project"}], "energy_above_that_mixture_meV_per_atom": 59}, "notes_on_the_results": {"notes": ["DFT reaches this structure both by itself and after a learned potential has taken the relaxation's first steps. No distortion of lower symmetry was looked for, except any that an order of spins or orbitals brings, so the crystal may be unstable against one.", "No lower state came from starting with parallel or opposed spins. The first, coarse run had moments, which died in the relaxation."]}, "run_times": {"relaxation_and_ground_state": ["The learned potential PET-MAD, first guess at the structure, which DFT may not use (4 atoms): 12 s on 4 vCPUs (AMD EPYC).", "r²SCAN single point, 13 runs: from 5 s (4 atoms, 486 k-points, light settings) to 21 s (8 atoms, 256 k-points, spin-polarised, light settings) on 4 vCPUs (AMD EPYC), summing to 2.1 min.", "r²SCAN relaxation, 3 runs (4 atoms): from 8 s (192 k-points, 4 steps) to 19 s (486 k-points, spin-polarised, 6 steps) on 4 vCPUs (AMD EPYC), summing to 45 s.", "r²SCAN relaxation (4 atoms, 2,744 k-points, 5 steps): 14 s on 16 vCPUs (AMD EPYC).", "r²SCAN single point with band energies (4 atoms, 576 k-points, bands at 269 k-points): 12 s on 4 vCPUs (AMD EPYC).", "Together these used 17 vCPU-minutes."]}}